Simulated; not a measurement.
{"formula": "Gd2TeI2", "space_group": "R-3m", "property": "Bader charges", "method": {"name": "r²SCAN+rVV10, with Bader's analysis of the density", "program": "our DFT code", "known_error": "In our tests on over 100 crystals, our DFT code's and VASP's mean charges of an element differed by 0.01 e in the median, and by about 0.3 e at most, in perchlorates, where our DFT code's match a calculation with all the electrons."}, "notes": ["A Bader charge is not an oxidation state: in a salt it's usually smaller, and in an alloy it also counts how the atoms share the space.", "Our own script averages the atoms' charges, and gives any maximum of the density on a bond between two like atoms of a non-metal or metalloid to those atoms.", "Electrons between the atoms, as in an electride, count as an atom's unless the density has a maximum there.", "The values leave out spin–orbit coupling.", "The remaining notes are on the crystal's structure and ground state.", "Without a U, r²SCAN+rVV10 can turn an insulating oxide or halide with moments into a metal."], "caution": "The crystal's structure or ground state is in some doubt; see the notes after the results.", "values": {"mean_charges_e": {"Gd": 1.53, "Te": -1.61, "I": -0.72}, "mean_basin_volumes_Å3": {"Gd": 19.8, "Te": 38.8, "I": 47.6}}, "structure": {"cell": {"a": 4.353, "c": 31.782}, "sites": [["Gd", "6c", 0, 0, 0.386], ["Te", "3a", 0, 0, 0], ["I", "6c", 0, 0, 0.2196]], "relaxed_in": "r²SCAN+rVV10", "starting_structure": "a calculated one from the Alexandria database"}, "ground_state": {"method": "r²SCAN+rVV10", "program": "our DFT code", "energy_above_hull_meV_per_atom": 35, "magnetic_order": "antiferromagnetic"}, "notes_on_the_results": {"notes": ["The remaining notes are on the crystal's structure and ground state.", "In its magnetic order, a distortion strains the crystal by up to 1.9% and shifts atoms by up to 0.02 Å, which is averaged out in the structure that is given.", "r²SCAN+rVV10 can choose the wrong magnetic order in a metal."]}, "run_times": {"this_property": ["Our DFT code, r²SCAN+rVV10 single point with Bader charges (10 atoms, 280 k-points, spin-polarised): 1.8 min on 16 vCPUs (Intel Xeon)."]}}